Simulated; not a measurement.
{"formula": "Ge4Se3S", "space_group": "P-1", "property": "a dopant's or impurity's charge states, levels and formation energy", "of": {"defect": "As on S's site"}, "series": ["Guests on S's site in Ge4Se3S (P-1)", "As on S's site in different crystals"], "results": {"r²SCAN+rVV10": {"method": {"name": "r²SCAN+rVV10 supercell at one k-point, searched from several starting structures in PBEsol, corrected for its size, and set against HSE06's band edges, with the energies of the states that are stable or nearly so from a larger supercell of 144 atoms at four k-points", "program": "VASP 6.6.1 for the supercells and the alignment of the band edges, and our DFT code for the host's permittivities, gap in HSE06 and competing phases, with our own scripts for the search, the relaxations and the size correction", "known_error": "As it's run here, 23 levels of single acceptors were 0.20 eV from measured ones on average, or 48% of their mean depth, and mostly too deep. It gave no value for 1 more, which may be the harder ones. The tests of the method as it's run here weren't blind: the calculation, and our rules for which values count, were refined after results on those cases had been seen, though nothing was fitted to them. With earlier builds and no larger supercell, a blind test missed our pass mark on 15 acceptors, whose depths were 0.20 eV from measured ones on average (75% of the mean depth), and mostly too large. Formation energies were checked only for 8 interstitial 3d metals in Si, and were 0.43 eV (16%) from measured ones on average, and mostly too low.", "formation_energies": "They are VASP's, all raised by 0.04 eV, which is our DFT code's difference from it on single points at a charge of −1, each with its own elements. That is because VASP's PAW files here are lighter."}, "values": {"host_band_gap_in_HSE06_eV": 1.46, "stable_charges": [0, -1], "transition_levels": [{"charges": "0/-1", "above_valence_band_eV": 0.05, "below_conduction_band_eV": 1.41, "kind": "probably a shallow acceptor"}], "formation_energy_with_fermi_level_at_valence_band_top_eV": {"+1": 1.23, "0": 1.2, "-1": 1.24}, "formation_energy_with_fermi_level_in_mid_gap_eV": 0.51, "growth_for_these_energies": {"favours_the_defect": "most", "chemical_potentials_from_elements_at_0_K_eV": {"As": -0.16, "S": -0.6}, "in_equilibrium_with": ["the phases into which the crystal would decompose, in its place", "solid GeAsS (structure by analogy)", "solid GeS₂ from the Materials Project"]}, "unpaired_electrons": {"0": 1, "-1": 0}}, "bader_charges": {"method": "Bader's partition of r²SCAN+rVV10's density in our DFT code, on VASP's structures and spins, in units of e. They are usually much smaller than formal charges.", "by_the_cell's_charge": {"0": {"guest": -0.54, "atom_that_it_replaces": -0.86, "nearest_neighbours": [{"element": "Ge", "count": 4, "mean_charge": 0.61, "in_the_perfect_crystal": 0.74}]}, "−1": {"guest": -0.63, "atom_that_it_replaces": -0.86, "nearest_neighbours": [{"element": "Ge", "count": 4, "mean_charge": 0.6, "in_the_perfect_crystal": 0.74}]}}}, "second_code": {"method": "Our DFT code repeated the stable states in r²SCAN+rVV10 as single points on VASP's structures and spins, with its own PAW files and its own energies of the elements. It then searched each for a lower electronic state, with the spin free and the atoms held. The structures, the band edges, any change in a larger supercell and any hydrogen-like estimate are taken from the first calculation, so those aren't checked.", "levels_above_valence_band": {"(0/−1)": {"VASP_eV": 0.05, "dft_eV": 0.05, "difference_as_percent_of_the_gap": 0.4}}, "formation_energy_from_the_elements_in_mid_gap": {"VASP_eV": 0.91, "dft_eV": 0.95, "difference_as_percent": 4.8}, "search_by_charge": {"0": "It found no state more than 0.05 eV lower.", "−1": "It found no state more than 0.05 eV lower."}}}, "HSE06": {"method": {"name": "HSE06 supercell at one k-point, with the atoms relaxed from where r²SCAN+rVV10 left them after a search in PBEsol, and corrected for its size, with r²SCAN+rVV10's changes of energy in a larger supercell of 144 atoms at four k-points", "program": "Our DFT code, after the semilocal runs in VASP 6.6.1, with our own scripts for the search, the relaxations and the size correction", "known_error": "As it's run here, 22 levels of single acceptors were 0.12 eV from measured ones on average, or 29% of their mean depth. It gave no value for 2 more, which may be the harder ones. The tests of the method as it's run here weren't blind: the calculation, and our rules for which values count, were refined after results on those cases had been seen, though nothing was fitted to them."}, "values": {"host_band_gap_eV": 1.47, "stable_charges": [0, -1], "transition_levels": [{"charges": "0/-1", "above_valence_band_eV": 0.15, "below_conduction_band_eV": 1.31, "doubt": "Its hole may be widely spread, which in so small a cell makes it too deep"}]}}, "DD-RSH-CAM": {"method": {"name": "DD-RSH-CAM supercell at one k-point, with the atoms relaxed from where r²SCAN+rVV10 left them after a search in PBEsol, and corrected for its size, with r²SCAN+rVV10's changes of energy in a larger supercell of 144 atoms at four k-points", "program": "Our DFT code, after the semilocal runs in VASP 6.6.1, with our own scripts for the search, the relaxations and the size correction", "known_error": "As it's run here, 20 levels of single acceptors were 0.53 eV from measured ones on average, or 122% of their mean depth, and mostly too deep. We count that as a miss. It gave no value for 4 more, which may be the harder ones. The tests of the method as it's run here weren't blind: the calculation, and our rules for which values count, were refined after results on those cases had been seen, though nothing was fitted to them."}, "values": {"host_band_gap_eV": 1.41, "stable_charges": [0, -1], "transition_levels": [{"charges": "0/-1", "above_valence_band_eV": 0.2, "below_conduction_band_eV": 1.22, "doubt": "Its hole may be widely spread, which in so small a cell makes it too deep"}]}}}, "agreement": "The functionals r²SCAN+rVV10, HSE06 and DD-RSH-CAM agree that this defect can turn negative (an acceptor level), and that it is stable at a charge of 0 and −1. A level counts here however deep it is, and needn't dope the crystal. The one level that can be compared is (0/−1): r²SCAN+rVV10, HSE06 and DD-RSH-CAM put it 3%, 10% and 14% of the way up their gaps, and differ by 11% of the gap. These results aren't independent: the hybrids start from r²SCAN+rVV10's structures and spins, or from each other's, and try no other charge, and r²SCAN+rVV10 takes HSE06's band edges.", "formation_energy_from_the_elements_in_mid_gap": {"about": "The guest comes from its element at 0 K, and any atom that it replaces returns to its own, so no compound limits their chemical potentials. The Fermi level is in the middle of HSE06's gap, and each method has its own lowest charge there. The elements have r²SCAN's structures and magnetic orders in each method, but for weak moments and moves worth under 0.05 eV, and any change that r²SCAN found in a larger supercell is added in each. Unless it's noted otherwise, the r²SCAN and rev-vdW-DF2 values are VASP's, shifted by our DFT code's difference from it on single points in r²SCAN. The HSE06 value comes from the same code and supercells as its levels, with no dispersion forces. The rev-vdW-DF2 value comes from single points in VASP on r²SCAN's structures and spins, at each charge within 0.5 eV of the lowest in r²SCAN. HSE06's and rev-vdW-DF2's formation energies haven't been checked against measurements.", "r²SCAN+rVV10": {"program": "VASP, shifted towards our DFT code", "charge": -1, "energy_eV": 0.95}, "HSE06": {"program": "our DFT code", "charge": -1, "energy_eV": 0.92, "by_charge_with_fermi_level_at_valence_band_top_eV": {"0": 1.5, "−1": 1.65}}, "rev-vdW-DF2": {"program": "VASP, shifted towards our DFT code", "charge": -1, "energy_eV": 0.99}, "agreement": {"on_the_sign": "they agree", "spread_eV": 0.07, "spread_as_percent_of_the_mean_size": 7}}, "explaining_quantities": {"about": "These are for the first supercell, and the charges that came out stable, except those whose energy is only an estimate. Each functional relaxes from the last one's structure, and stops once it's predicted to gain under 8 meV more (16 in r²SCAN, after its first step), so distances may be a few hundredths of an Å off its own minimum, or still the last one's. One k-point can split bonds that should be equal, by as much as 6% for a soft centre in a narrow gap, and so a splitting of that size doesn't show a real distortion. A guest's move off its site may be false too. Orbitals are Kohn–Sham ones at the supercell's one k-point, which misses the band edges, and count from that functional's own valence-band top with no correction for the cell's charge, so they aren't transition levels. The nearest atoms needn't all be bonded.", "host_band_edges_on_r²SCAN+rVV10's_structure_with_the_mean_potentials_aligned": {"r²SCAN+rVV10": {"valence_band_top_eV": 0.0, "conduction_band_bottom_eV": 1.1}, "HSE06": {"valence_band_top_eV": -0.16, "conduction_band_bottom_eV": 1.3}}, "host_static_permittivity_in_r²SCAN_principal_values": [17.0, 17.6, 21.9], "r²SCAN+rVV10": {"moments_and_shares": "within VASP's atomic spheres", "nearest_atoms_of_the_replaced_atom_Å": {"Ge": [2.44, 2.44, 2.45]}, "by_charge": {"0": {"nearest_atoms_Å": {"Ge": [2.51, 2.54, 2.54, 3.06]}, "guest_off_its_site_Å": 0.27, "largest_move_of_a_host_atom_Å": 0.19, "the_cell's_moment_μB": 1, "moment_on_the_guest_μB": 0.09, "highest_filled_orbital": {"eV": -0.02, "percent_on_the_guest": 8}, "lowest_empty_orbital": {"eV": 0.08, "percent_on_the_guest": 10}}, "-1": {"nearest_atoms_Å": {"Ge": [2.52, 2.52, 2.54, 2.7]}, "guest_off_its_site_Å": 0.17, "largest_move_of_a_host_atom_Å": 0.58, "the_cell's_moment_μB": 0, "highest_filled_orbital": {"eV": -0.04, "percent_on_the_guest": 6}, "lowest_empty_orbital": {"eV": 1.23, "percent_on_the_guest": 1}}}}, "HSE06": {"moments_and_shares": "Hirshfeld's and Voronoi's, in our DFT code", "nearest_atoms_of_the_replaced_atom_Å": {"Ge": [2.43, 2.43, 2.43]}, "by_charge": {"0": {"nearest_atoms_Å": {"Ge": [2.5, 2.54, 2.54, 3.09]}, "guest_off_its_site_Å": 0.26, "largest_move_of_a_host_atom_Å": 0.17, "the_cell's_moment_μB": 1, "moment_on_the_guest_μB": 0.18, "highest_filled_orbital": {"eV": -0.03, "percent_on_the_guest": 9}, "lowest_empty_orbital": {"eV": 0.31, "percent_on_the_guest": 15}}, "-1": {"nearest_atoms_Å": {"Ge": [2.53, 2.53, 2.54, 2.69]}, "guest_off_its_site_Å": 0.19, "largest_move_of_a_host_atom_Å": 0.59, "the_cell's_moment_μB": 0, "highest_filled_orbital": {"eV": -0.04, "percent_on_the_guest": 7}, "lowest_empty_orbital": {"eV": 1.59, "percent_on_the_guest": 1}}}}, "DD-RSH-CAM": {"moments_and_shares": "Hirshfeld's and Voronoi's, in our DFT code", "nearest_atoms_of_the_replaced_atom_Å": {"Ge": [2.43, 2.44, 2.44]}, "by_charge": {"0": {"nearest_atoms_Å": {"Ge": [2.52, 2.55, 2.55, 3.06]}, "guest_off_its_site_Å": 0.28, "largest_move_of_a_host_atom_Å": 0.17, "the_cell's_moment_μB": 1, "moment_on_the_guest_μB": 0.15, "highest_filled_orbital": {"eV": 0.0, "percent_on_the_guest": 9}, "lowest_empty_orbital": {"eV": 0.38, "percent_on_the_guest": 13}}, "-1": {"nearest_atoms_Å": {"Ge": [2.53, 2.54, 2.55, 2.7]}, "guest_off_its_site_Å": 0.18, "largest_move_of_a_host_atom_Å": 0.58, "the_cell's_moment_μB": 0, "highest_filled_orbital": {"eV": -0.03, "percent_on_the_guest": 7}, "lowest_empty_orbital": {"eV": 1.54, "percent_on_the_guest": 1}}}}}, "structure": {"host": {"relaxed_in": "r²SCAN+rVV10", "relaxed_by": "our DFT code", "cell": {"a": 5.879, "b": 5.879, "c": 11.485, "alpha": 101.76, "beta": 102.22, "gamma": 100.71}, "sites": [["Ge", "2i", 0.1277, 0.246, 0.1248], ["Ge", "2i", 0.2418, 0.616, 0.6208], ["Ge", "2i", 0.2437, 0.8702, 0.3798], ["Ge", "2i", 0.3627, 0.2547, 0.8678], ["Se", "2i", 0.2075, 0.697, 0.1512], ["Se", "2i", 0.2975, 0.8064, 0.8498], ["Se", "2i", 0.3033, 0.2989, 0.3545], ["S", "2i", 0.1889, 0.2112, 0.6502]], "starting_structure": "an ordered model of a disordered alloy, made by putting other elements into a structure from the Materials Project or the Crystallography Open Database and relaxing it with the learned potential PET-OMat"}, "defect_in_r²SCAN+rVV10": {"supercell_vectors_Å": [[-11.759, 0.017, -0.021], [3.539, -2.952, -10.849], [-3.71, -11.548, 0.007]], "the_16_nearest_atoms_from_the_guest_by_charge_Å": {"0": [["Ge", 0.31, -0.24, 2.48], ["Ge", -2.49, -0.35, -0.32], ["Ge", -0.14, 2.51, -0.31], ["Ge", 1.14, -0.99, -2.66], ["Ge", 0.81, -3.15, -0.07], ["Ge", 3.25, -0.19, -0.06], ["S", -1.22, -1.44, -3.11], ["Se", 1.15, 1.53, -3.1], ["Se", 0.43, -2.79, 2.43], ["Se", 2.83, 0.14, 2.44], ["Se", -3.05, 0.1, 2.2], ["Se", -0.62, 2.98, 2.23], ["Se", 2.35, 2.98, 0.11], ["Se", -2.5, -2.87, 0.1], ["Ge", -2.21, 1.91, -2.77], ["Se", 3.32, -2.73, 0.14]], "-1": [["Ge", -0.09, 2.51, -0.26], ["Ge", -2.48, -0.39, -0.26], ["Ge", 0.41, -0.31, 2.49], ["Ge", 1.13, -0.95, -2.27], ["Ge", 0.95, -3.27, -0.11], ["Ge", 3.41, -0.31, -0.11], ["S", -1.16, -1.49, -3.05], ["Se", 1.27, 1.51, -3.05], ["Se", -2.97, 0.0, 2.26], ["Se", -0.5, 2.93, 2.27], ["Se", 0.54, -2.86, 2.37], ["Se", 2.93, 0.05, 2.36], ["Se", -2.4, -2.93, 0.12], ["Se", 2.44, 2.91, 0.1], ["Ge", -2.07, 1.8, -2.79], ["Se", 3.46, -2.85, 0.14]]}}}, "notes": {"on all the methods": ["Charges from +1 to −1 were calculated, in a supercell of 64 atoms whose images lie 11.8 Å apart. There, at one mean-value k-point, away from Γ, VASP relaxed 50 defect structures with PBEsol, and then, with r²SCAN+rVV10, the best at each charge that the defect held. A relaxation stops, often at its first step in the second functional, once it is predicted to gain under 4 meV more in the first or 8 meV in the second (16 after its first step), and that gain is counted. One that runs out of steps may have up to 50 meV left. The size correction (after Kumagai and Oba) uses a static permittivity of 17 to 22 by axis. Of the structures in PBEsol, 28 began from random distortions, at charges of +1, 0 and −1, and two of these came to no usable end. Where PBEsol left other forms near the best there, the lowest few were relaxed in r²SCAN+rVV10 too. Last, four in PBEsol began from the best structure of a nearby charge. That stage found no clearly lower state that is counted. Since the first supercell's size can decide between close structures, two more of them, at charges of 0 and −1, were relaxed in r²SCAN+rVV10 in a larger one too. No clearly lower state came of that.", "Only the nearest neighbours are listed, so longer bonds may be left out.", "Every value leaves out spin–orbit coupling, which in r²SCAN+rVV10 hardly changes the host's gap.", "The host was relaxed with its symmetry kept. On a coarser k-mesh that both codes took, VASP's gap with the supercell's PAW files differs from our DFT code's in HSE06 by −0.006 eV (−0.4%), and in DD-RSH-CAM by +0.026 eV (+1.8%).", "DD-RSH-CAM's share of exact exchange comes from the electronic permittivity in r²SCAN, and wasn't made self-consistent. Fitted to the screening in the random-phase approximation on r²SCAN's bands, its inverse range is 1.24 Å⁻¹.", "The search can still miss a lower structure. In 91 settled defects of a random sample, twelve further random starting structures at each charge that they held lowered the least energy at some Fermi level by over 0.1 eV in 11, in r²SCAN's first supercell. The median of those falls was 0.4 eV (17% of the gap), and the largest 1.9 eV. Counting unstable charges too, 27 of 424 states fell by over 0.1 eV. This record's values include no such further random structures.", "To scale any error here, 0.1 eV is 6.9% of this crystal's gap in HSE06. The tests and other runs of ours that the methods' notes cite mostly used earlier builds of the programs."], "on r²SCAN+rVV10": ["Aligned by the mean electrostatic potential, HSE06's valence-band top lies 0.16 eV below r²SCAN+rVV10's, and its conduction-band bottom 0.19 eV above r²SCAN+rVV10's, whose gap is 1.10 eV with the supercell's settings. Unless it is said below, a deep level stays put while those edges move, so its depth changes by that edge's shift.", "With r²SCAN+rVV10, VASP also relaxed the states that are stable or nearly so in a larger supercell, of 144 atoms whose images lie 15.6 Å apart, and corrected them likewise. That changed their energies by +0.06 eV at +1, +0.02 eV at 0 and +0.02 eV at −1. In that cell they and the perfect crystal were last relaxed with four k-points in place of one, which by itself changed their energies by up to 0.07 eV, except that a state with a trapped or a widely spread carrier kept one, and takes that change from a state without it. The results include those changes, while the structures are the first cell's. Any other charge takes the change of the nearest one that was repeated. Counting from the valence-band top, the first cell alone gave (0/−1) at 0.05 eV.", "No positive state was found to be stable in the gap (though the crossing (+1/0) lies only 0.04 eV inside the valence band). At a charge of 0 the hole has a wide orbital made of the band's own states, so that hole's energy is counted from the valence-band top, and moves with it from r²SCAN to HSE06.", "At a charge of −1, it has 4 Ge at 2.52 to 2.70 Å, where S had 3 Ge at 2.44 Å. At a charge of 0, with one unpaired electron, it has 4 Ge at 2.51 to 3.06 Å, where S had 3 Ge at 2.44 Å, and lies 0.3 Å off the site.", "At a charge of +1 it or the atoms near it can rearrange, but the best such structure that was found misses being stable by 0.04 eV where it comes nearest: it has 3 Ge at 2.54 to 2.65 Å and 1 Se at 2.56 Å, where S had 3 Ge at 2.44 Å, and lies 0.5 Å off the site, and one Ge atom has moved 1.0 Å off its site.", "These energies put the crystal 31 meV per atom above its competing phases of other formulas, so it is taken as level with them, which narrows the chemical potentials' range or fixes them.", "With the Fermi level less than 0.21 eV below the conduction-band bottom its energy is below zero, so it would form until it had pushed the Fermi level back.", "The level (0/−1) is probably shallow, since nearly all of its depth is the correction for the cell's size.", "The chemical potentials rest on energies at 0 K in r²SCAN+rVV10, by our DFT code, of the elements, the host and any competing phases, each relaxed within its symmetry and searched for lower magnetic states in small cells. Those phases were picked from lists of known and predicted crystals by earlier calculations and learned potentials' estimates, so one may have been missed. Unmeasured cells that seem to be only the host with a little of the guest weren't counted.", "The formation energy depends only on the difference between the two chemical potentials, and other pairs may give the same.", "The potentials depend on a compound of which our lists have no measured structure. If it isn't really so stable, the defect would usually cost less."], "on HSE06": ["Our DFT code then relaxed the perfect cell and three of the defect's structures in HSE06, on the same lattice but without dispersion forces. The perfect cell's atoms moved by up to 0.02 Å, which gained 0.02 eV, and the defect's structures were given the same moves beforehand. The valence-band top and the gap of 1.47 eV are HSE06's by our DFT code for the crystal's own cell, whose atoms were relaxed likewise, but on a k-mesh and with its symmetry kept. That widened the gap by 0.01 eV.", "A carrier is widely spread in the hybrid. In so small a cell such a hole's exchange with itself and the size correction tend to make its level too deep, and it may really be shallow.", "At each structure's end our DFT code searched for a lower electronic state, with the net spin free. The atoms were held in that search, so it can miss a state that is lower only once they have moved. For the states that count it found none more than 0.03 eV lower.", "With r²SCAN+rVV10, VASP also relaxed the states that are stable or nearly so in a larger supercell, of 144 atoms whose images lie 15.6 Å apart, and corrected them likewise. That changed their energies by +0.06 eV at +1, +0.02 eV at 0 and +0.02 eV at −1. In that cell they and the perfect crystal were last relaxed with four k-points in place of one, which by itself changed their energies by up to 0.07 eV, except that a state with a trapped or a widely spread carrier kept one, and takes that change from a state without it. HSE06 wasn't run in that cell, and its energies at those charges are given the same changes. Any other charge takes the change of the nearest one that was repeated.", "As the Fermi level rises through the gap, the defect's charge goes from 0 to −1. (0/−1) lies 0.15 eV above the valence-band top and 1.31 eV below the conduction-band bottom. No positive state was found to be stable in the gap (though the crossing (+1/0) lies only 0.03 eV inside the valence band).", "Counting from the valence-band top, the study from r²SCAN+rVV10's energies, in HSE06's gap of 1.46 eV on r²SCAN's structure, has (0/−1) at 0.05 eV.", "At a charge of −1, it has 4 Ge at 2.53 to 2.69 Å, where S had 3 Ge at 2.43 Å. At a charge of 0, with one unpaired electron, it has 3 Ge at 2.50 to 2.54 Å, where S had 3 Ge at 2.43 Å, and lies 0.3 Å off the site.", "At a charge of +1 it can rearrange, but the best such structure that was found misses being stable by 0.03 eV where it comes nearest: it has 1 Se at 2.51 Å and 3 Ge at 2.54 to 2.64 Å, where S had 3 Ge at 2.43 Å, and lies 0.6 Å off the site, and one Ge atom has moved 1.0 Å off its site.", "The defect's own relaxation in HSE06 gained 0.03 eV at +1, 0.02 eV at 0 and 0.02 eV at −1. At a charge of 0 a carrier has a wide orbital, which in so small a cell gains up to 0.09 eV too much by exchange with itself, so it may be bound that much less.", "The following capture's numbers are only for information, and aren't settled, since a carrier has a wide orbital, which so small a cell confines. At a charge of 0 the defect can capture an electron from the conduction-band bottom, which frees 1.31 eV. The atoms then move, by 5.2 amu^½ Å in mass-weighted distance, and give 0.17 eV to phonons, so the emission peaks at 1.14 eV. Of that relaxation, 0.06 eV is the correction for the cell's size, mostly for the ions' polarisation beyond it. The motion and its forces are only those within the cell. By the forces that set off that motion, the phonons' mean energy is 15 meV, and so the Huang–Rhys factor is 11. That makes the band 0.12 eV wide at half its height in the cold, and 0.22 eV at 300 K. The two states' parabolas cross 2.0 eV up, which is the classical barrier to capture without light. Any error in HSE06's gap passes into these energies."], "on DD-RSH-CAM": ["Our DFT code then relaxed the perfect cell and three of the defect's structures in DD-RSH-CAM, on the same lattice but without dispersion forces. The perfect cell's atoms moved by up to 0.02 Å, which gained 0.01 eV, and the defect's structures were given the same moves beforehand. The valence-band top and the gap of 1.41 eV are DD-RSH-CAM's by our DFT code for the crystal's own cell, whose atoms were relaxed likewise, but on a k-mesh and with its symmetry kept. That hardly changed the gap. DD-RSH-CAM's share of exact exchange falls from 100% at short range to 8% at long range, which is the inverse of the crystal's electronic permittivity, and is half way between at 0.4 Å.", "A carrier is widely spread in the hybrid. In so small a cell such a hole's exchange with itself and the size correction tend to make its level too deep, and it may really be shallow.", "At each structure's end our DFT code searched for a lower electronic state, with the net spin free. The atoms were held in that search, so it can miss a state that is lower only once they have moved. For the states that count it found none more than 0.03 eV lower.", "With r²SCAN+rVV10, VASP also relaxed the states that are stable or nearly so in a larger supercell, of 144 atoms whose images lie 15.6 Å apart, and corrected them likewise. That changed their energies by +0.06 eV at +1, +0.02 eV at 0 and +0.02 eV at −1. In that cell they and the perfect crystal were last relaxed with four k-points in place of one, which by itself changed their energies by up to 0.07 eV, except that a state with a trapped or a widely spread carrier kept one, and takes that change from a state without it. DD-RSH-CAM wasn't run in that cell, and its energies at those charges are given the same changes. Any other charge takes the change of the nearest one that was repeated.", "As the Fermi level rises through the gap, the defect's charge goes from 0 to −1. (0/−1) lies 0.20 eV above the valence-band top and 1.22 eV below the conduction-band bottom. No positive state was found to be stable in the gap (though the crossing (+1/0) lies only 0.06 eV inside the valence band).", "Counting from the valence-band top, the study from r²SCAN+rVV10's energies, in HSE06's gap of 1.5 eV, has (0/−1) at 0.05 eV. That puts (0/−1) 1.41 eV below HSE06's conduction-band bottom.", "At a charge of −1, it has 4 Ge at 2.53 to 2.70 Å, where S had 3 Ge at 2.43 Å. At a charge of 0, with one unpaired electron, it has 4 Ge at 2.52 to 3.06 Å, where S had 3 Ge at 2.43 Å, and lies 0.3 Å off the site.", "At a charge of +1 it can rearrange, but the best such structure that was found misses being stable by 0.06 eV where it comes nearest: it has 1 Se at 2.53 Å and 3 Ge at 2.55 to 2.65 Å, where S had 3 Ge at 2.43 Å, and lies 0.6 Å off the site, and one Ge atom has moved 1.0 Å off its site.", "The defect's own relaxation in DD-RSH-CAM gained 0.02 eV at +1, 0.02 eV at 0 and 0.02 eV at −1. At a charge of 0 a carrier has a wide orbital, which in so small a cell gains up to 0.13 eV too much by exchange with itself, so it may be bound that much less.", "The following capture's numbers are only for information, and aren't settled, since a carrier has a wide orbital, which so small a cell confines. At a charge of 0 the defect can capture an electron from the conduction-band bottom, which frees 1.22 eV. The atoms then move, by 5.2 amu^½ Å in mass-weighted distance, and give 0.16 eV to phonons, so the emission peaks at 1.06 eV. Of that relaxation, 0.06 eV is the correction for the cell's size, mostly for the ions' polarisation beyond it. The motion and its forces are only those within the cell. By the forces that set off that motion, the phonons' mean energy is 14 meV, and so the Huang–Rhys factor is 12. That makes the band 0.11 eV wide at half its height in the cold, and 0.21 eV at 300 K. The two states' parabolas cross 1.8 eV up, which is the classical barrier to capture without light. Any error in DD-RSH-CAM's gap passes into these energies."]}, "run_times": ["HSE06 single point, with a search for lower states, in our DFT code, 2 runs (64 atoms): 99 to 206 s each on 8 vCPUs (AMD EPYC).", "HSE06 relaxation, with a search for lower states, in our DFT code, 4 runs (64 atoms): 131 to 1,037 s each on 8 vCPUs (AMD EPYC).", "HSE06 band edges of the host in our DFT code (16 atoms): 18 s on 16 vCPUs (AMD EPYC).", "HSE06 relaxation of the host's own cell in our DFT code (16 atoms): 236 s on 8 vCPUs (Intel Xeon).", "HSE06 band edges of the host in our DFT code (16 atoms): 35 s on 8 vCPUs (AMD EPYC).", "DD-RSH-CAM single point, with a search for lower states, in our DFT code, 2 runs (64 atoms): 242 to 311 s each on 8 vCPUs (AMD EPYC, Intel Xeon).", "DD-RSH-CAM relaxation, with a search for lower states, in our DFT code, 4 runs (64 atoms): 286 to 1,342 s each on 8 vCPUs (AMD EPYC, Intel Xeon).", "DD-RSH-CAM band edges of the host in our DFT code (16 atoms): 32 s on 16 vCPUs (AMD EPYC).", "DD-RSH-CAM relaxation of the host's own cell in our DFT code (16 atoms): 495 s on 8 vCPUs (Intel Xeon).", "DD-RSH-CAM band edges of the host in our DFT code (16 atoms): 177 s on 8 vCPUs (Intel Xeon).", "HSE06 single point of a reference in our DFT code, 2 runs (2 to 32 atoms): 28 to 44 s each on 8 vCPUs (AMD EPYC).", "r²SCAN+rVV10 single point, with a search for lower states, in our DFT code, 3 runs (64 atoms): 107 to 227 s each on 8 vCPUs (Intel Xeon).", "r²SCAN+rVV10 single point of a reference in our DFT code, 2 runs (2 to 32 atoms): 7 to 9 s each on 8 vCPUs (Intel Xeon)."]}